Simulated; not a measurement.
{"step": "CH2NH2* → CHNH2* + H*", "face": "β-Mo₂N(001)", "about": "Part of a network of reactions for the thermal atomic layer deposition of Mo2N on itself. The slab was cut from the crystal at rev-vdW-DF2's lattice (a = 4.244, c = 7.987 Å), and is 10.3 Å thick, with its lowest 67% of atoms held and Mo and N outermost. In rev-vdW-DF2 it had the lowest surface energy of 12 endings with the film's own formula, of 8 low-index faces that aren't polar, each in its smallest cell. In rev-vdW-DF2's tests of this slab with Cl, CO and an adatom, a finer k-mesh than the energies' moved an energy of adsorption by up to 0.03 eV (1.3%), a wider cell (where the site was the same) by 0.01 eV (0.4%), and more held layers by 0.01 eV (0.6%), where the percentages are of those energies' mean size. In rev-vdW-DF2 3.5% of the bulk crystal's phonon modes are imaginary, down to 125i cm⁻¹, so it may distort, though this slab didn't. By that functional's static energies this ending would take up more N wherever the film is stable, so a lone fragment here binds to a face that would probably be partly covered. Vibrations are taken on a rigid slab, so by the reduced mass the stretch of a bond to one of its N, other than H's, can be a quarter or more too low. The film is taken to be this form of the crystal, though it may grow in another, or be amorphous.", "method": "Plane-wave PAW DFT in our DFT code. rev-vdW-DF2 made the structures and vibrations, from starts that learned potentials proposed, and r²SCAN+rVV10, optB88-vdW and RPBE are single points on those structures. optB88-vdW is close kin to rev-vdW-DF2, so their agreement shows little, and RPBE has no dispersion, so it binds large fragments too weakly. A star marks what is adsorbed. Each fragment is alone in its cell on a clean face, where a film that grows is crowded and rough. Energies are electronic, with no zero-point energy unless they say so. The slab is Mo72N36, with its lowest 72 atoms held, in a cell of 1.08 nm² by 25 Å, with a dipole correction. Its k-mesh is 2×2 shifted for structures and 3×3 shifted for energies, which are extrapolated from a Gaussian smearing of 0.2 eV. Each energy had a search for lower electronic states. rev-vdW-DF2's also tested for a magnet, and the other methods have spin only where it found one. Wavenumbers are with the slab held still, so by the reduced mass the stretch of a bond to one of its atoms is too low, by up to about half where that atom is much the lighter. Reactants and products are each at their lowest found, and apart, from runs that aren't among those timed here. Atoms count as bonded within 1.22 times the sum of their covalent radii plus 0.1 Å, and hollows of different stacking aren't told apart.", "search": "The learned potential PET-MAD began 18 scans and 40 guesses with the bonds half made, and refined the lowest, which it also tried at 24 other places. Another learned potential climbed from 32 copies of the lowest tops. DFT tried 3 of the lowest paths, and a lower one may exist. Moves between sites and conformers are taken to be faster than the step. One calculator jumped between all these structures, which is the likely cause of any warning on its trajectory's energy.", "known_errors": ["Against 15 barriers of small molecules on Ru, Rh, Ir and NiAl, derived from measurements (three are those of functionals that match molecular beams, one of them RPBE), the mean absolute error was 0.41 eV (46% of the mean size) in rev-vdW-DF2, 0.50 (55%) in r²SCAN+rVV10, 0.35 (39%) in optB88-vdW and 0.16 (18%) in RPBE. On average rev-vdW-DF2 put the 7 from the gas 0.56 eV (77%) too low, the 5 splittings on the surface 0.29 eV (31%) too low and the 3 recombinations 0.28 eV (22%) too high. In rev-vdW-DF2, 29 differences between them of over 0.2 eV (0.87 on average) were 58% off, and 86% had the right sign. So rev-vdW-DF2 missed our pass mark (0.2 eV and 25%, with differences under 50% off and 85% right in sign). RPBE met it. Trends between faces are barely tested. No measured case had a halogen, a precursor or a large ligand, or was on Mo or a silicide.", "A random 162 steps were searched again on PET-MAD alone, about three times as hard and from another seed. In rev-vdW-DF2 its top was over 0.1 eV lower (about 14% of a typical barrier) in 24, and that much higher in 11. Only 10 of the lower ones were converged saddles that lead to the products, and those were at most 0.5 eV lower.", "As a test of the program alone, VASP made r²SCAN+rVV10 single points on the same structures for 1099 steps of smaller fragments without spin. Its barriers differed from our DFT code's by a mean 0.004 eV (0.6% of their mean size), and by at most 0.03."], "outcome": "The top is a saddle that was converged on DFT's forces, with a negative curvature along its mode. DFT relaxations from its two sides gave the structures before and after it. Those could stop at 0.05 eV/Å, so either may be a shelf and no true minimum.", "top_above_the_reactants_eV": {"rev-vdW-DF2": 0.71, "r²SCAN+rVV10": 0.76, "optB88-vdW": 0.79, "RPBE": 0.92, "range": "0.21 eV, 26% of their mean size (0.08 eV without RPBE)"}, "reaction_energy_eV": {"rev-vdW-DF2": 0.07, "r²SCAN+rVV10": 0.12, "optB88-vdW": 0.18, "RPBE": 0.32, "range": "0.25 eV, 145% of their mean size (0.11 eV without RPBE)", "signs": "agree"}, "rates": {"about": "By transition-state theory, at kT/h over the highest in free energy of the top and the two sides, with no tunnelling, diffusion or count of equivalent paths. Where two fragments meet, a constant is per site, and is to be multiplied by both coverages. The adsorbate's atoms vibrate harmonically on a rigid slab, with imaginary modes and those under 50 cm⁻¹ raised to that, which understates the entropy of what is loosely bound.", "°C": [200, 300, 400], "forward": {"rev-vdW-DF2_zero_point_change_to_the_top_eV": -0.15, "rev-vdW-DF2_prefactor_over_the_top_at_300_°C_per_s": "2.3e+12", "log10_rate_constant_per_s": {"rev-vdW-DF2": [6.4, 7.4, 8.2], "r²SCAN+rVV10": [5.9, 7.0, 7.9], "optB88-vdW": [5.6, 6.8, 7.6], "RPBE": [4.2, 5.6, 6.7], "range": [2.2, 1.8, 1.5], "range_without_RPBE": [0.8, 0.6, 0.6]}}, "backward": {"rev-vdW-DF2_zero_point_change_to_the_top_eV": 0.06, "rev-vdW-DF2_prefactor_over_the_top_at_300_°C_per_s": "6.2e+12", "log10_rate_constant_per_s": {"rev-vdW-DF2": [5.3, 6.6, 7.6], "r²SCAN+rVV10": [5.4, 6.7, 7.6], "optB88-vdW": [5.7, 6.9, 7.8], "RPBE": [5.8, 7.0, 7.9], "range": [0.5, 0.4, 0.3], "range_without_RPBE": [0.4, 0.3, 0.2]}}}, "in_rev-vdW-DF2": {"apart": {"CH2NH2*": "C to 1 Mo; N to 1 Mo", "CHNH2*": "C to 2 Mo; N to 1 Mo", "H*": "H to 4 Mo"}, "along_the_path": {"before": {"eV_against_the_top_on_the_structures_mesh": -0.43, "parting_C1–H3_Å": 1.15, "bonded": "C to 2 Mo; H to 1 Mo; N to 1 Mo"}, "top": {"eV_against_the_top_on_the_structures_mesh": 0.0, "parting_C1–H3_Å": 1.67, "bonded": "C to 2 Mo; H to 1 Mo; N to 1 Mo"}, "after": {"eV_against_the_top_on_the_structures_mesh": -0.65, "parting_C1–H3_Å": 3.75, "bonded": "C to 2 Mo; H to 4 Mo; N to 1 Mo"}}, "at_the_top": {"bonds_to_the_slab_Å": {"C1–Mo(s)": [2.22, 2.27], "H3–Mo(s)": [1.75], "N4–Mo(s)": [2.26]}, "own_bonds_Å": {"C1–H2": 1.11, "C1–N4": 1.5, "N4–H5": 1.03, "N4–H6": 1.03}, "bader_charge_e": -0.68, "bader_charges_e": {"C1": -0.19, "H2": 0.01, "H3": -0.19, "N4": -1.03, "H5": 0.36, "H6": 0.35}, "work_function_eV": {"clean": 4.15, "with_it": 3.66}, "d_band_centre_of_the_bonded_atoms_when_clean_eV": -0.32, "largest_move_of_a_slab_atom_Å": 0.23, "wavenumbers_cm-1": "792i 184 233 339 373 422 595 699 910 955 1005 1118 1224 1546 1728 2863 3261 3327", "structure_Å": "C1 0.00 0.00 1.34; H2 -0.58 0.26 2.25; H3 -0.92 -1.39 1.43; N4 1.33 -0.56 1.72; H5 1.21 -1.33 2.39; H6 1.93 0.14 2.18; Mo(s) -0.79 -1.35 -0.31; Mo(s) -0.61 1.48 -0.19; Mo(s) 2.16 -1.32 -0.24"}}, "doubts": ["Some of these results are doubtful; see the notes after them."], "notes_on_the_results": {"doubts": ["CH2NH2* had the program's warning on its electronic state: density in vacuum."]}, "run_times": ["a search for a fragment's poses with the learned potential PET-MAD (114 atoms): 340 s on 16 vCPUs (Intel Xeon).", "a search for a step's saddles with the learned potential PET-MAD (114 atoms): 1,452 s on 16 vCPUs (Intel Xeon).", "rev-vdW-DF2 search for a saddle and its ends in our DFT code, with the learned potential PET-MAD choosing the steps (114 atoms): 952 s on 16 vCPUs (AMD EPYC).", "rev-vdW-DF2 relaxation of a slab in our DFT code (108 atoms): 56 s on 16 vCPUs (AMD EPYC).", "rev-vdW-DF2 single point on a slab in our DFT code, with a search for lower electronic states, 3 runs (108 to 114 atoms): 35 to 547 s each on 16 vCPUs (AMD EPYC, Intel Xeon).", "r²SCAN+rVV10 single point on a slab in our DFT code, with a search for lower electronic states, 2 runs (108 to 114 atoms): 281 to 332 s each on 16 vCPUs (Intel Xeon).", "optB88-vdW single point on a slab in our DFT code, with a search for lower electronic states, 2 runs (108 to 114 atoms): 84 to 247 s each on 16 vCPUs (AMD EPYC, Intel Xeon).", "RPBE single point on a slab in our DFT code, with a search for lower electronic states, 2 runs (108 to 114 atoms): 77 to 180 s each on 16 vCPUs (AMD EPYC, Intel Xeon).", "searches for saddles and their ends with a learned potential, and not DFT (114 atoms): 17 s on one shared H100.", "rev-vdW-DF2 force constants of an adsorbate by finite differences in our DFT code (114 atoms): 971 s on 16 vCPUs (AMD EPYC)."]}